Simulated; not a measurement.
{"conductor": "Rh (fcc)", "boundary": "Σ3 (111)[1-10] symmetric tilt boundary (the coherent twin)", "disorientation_deg": 60.0, "guest": "Cl", "series": ["The resistance that guests add to the Σ3 (111)[1-10] symmetric tilt boundary of Rh (fcc)", "The resistance that Cl adds to conductors' grain boundaries"], "method": "Landauer transmission at zero bias between two semi-infinite perfect crystals, from plane-wave PAW DFT in our DFT code, in r²SCAN, PBEsol and LAK (the meta-GGA of Lebeda, Aschebrock and Kümmel), all on one structure. The junction's potential comes from a slab of 69 atoms, with about 15 Å or more of each crystal, k-points that span 38 Å or more, a Gaussian smearing of 0.1 eV and no search for lower electronic states. Each crystal's potential comes from a bulk run of its own. The plane waves fade out smoothly around 450 eV in r²SCAN, 390 eV in PBEsol and 570 eV in LAK. The conductance per area, G, is averaged over the electrons' energies at 300 K, with the atoms at rest, and is summed over 826 inequivalent k-points in r²SCAN, which the program refined. With G₁ and G₂ the perfect crystals' ballistic conductances, the specific resistance is 1/G − (1/G₁ + 1/G₂)/2, a formula that takes the arriving electrons' directions to be randomised. 1 fΩ m² is 10⁻¹⁵ Ω m². Those sizes and methods are of the cell with 5.33 guests per nm². The clean boundary has the same cutoffs, in its own repeat.", "structure_found_by": "The clean boundary is flat, ordered and at 0 K. 3,485 trials on interatomic potentials, ranked by the learned potential PET-MAD, proposed its forms. r²SCAN relaxed the best in a periodic bicrystal, whose boundaries are about 13 Å apart, and this is the lowest that ended soundly, or the simplest that ties with it. It was then set between two perfect crystals at r²SCAN's lattice, which were held at the offset of that bicrystal's grains, and r²SCAN relaxed the 20 Å between them again, in a slab with about 7 Å or more of each. At 1.33 guests per nm², a learned potential proposed the guest's sites, r²SCAN relaxed 4 of them, and the lowest sound one was taken. Each denser cell starts from that site in a smaller repeat, with no new search, so it needn't be the lowest form at its coverage, and whether it would form wasn't calculated. Every cell was relaxed as a bicrystal with guests at one of its two boundaries, whose grains could part and slide, and then between perfect crystals as the clean one was. The guests are an ordered array, and not a random one. The dilute guest had no moment over 0.1 μB, so no cell has spin.", "tests": "On 15 ordered grain boundaries in 11 conductors, 25 Å of each crystal in the slab changed the resistance by at most 0.5%. Relaxing a region about 10 Å thicker around each of those boundaries changed its resistance by at most 2%. As a second code, SIESTA with TBtrans repeated 200 of our smaller ordered boundaries in PBEsol, on the same structures and by the same formula. Of those, 95 had a guest, and 183 were drawn at random. It gave no result on 2 more. Our DFT code's whole resistance differed from SIESTA's by a median 1.3%, and by at most 20%. In seven null tests, in which the guest was the host's own atom in a shaken supercell, the resistance came within 1.5% of the clean boundary's, and our margin for a real change is twice that. Without the refined run, what the guests add in the main method moved by a median 0.2% of the clean boundary's resistance, and by at most 3%, in 51 cells of 19 cases. A null test at copper's coherent twin was then 3.6% off, so without that run the margin is 7% at a boundary that reflects under a tenth.", "lab_check": "We found no usable measurement of what a known amount of an impurity adds to a boundary's resistance. On elemental metals' clean boundaries this method missed its lab check, as in earlier studies, since real polycrystals resisted up to several times as much.", "the_dilute_site": {"about": "In r²SCAN, PBEsol and RPBE, on r²SCAN's structures, scaled to each method's lattice, at a fixed length and at 0 K. A negative energy favours the boundary over the guest's lowest site in the bulk. In 20 tests, twice the area moved such an energy by about 0.04 eV on average (3 to 6% of the mean size), and by 0.2 eV at most. The lab check above isn't of these energies.", "sort": "in place of Rh", "distance_from_the_boundary's_plane_A": 0.01, "segregation_energy_eV": {"r²SCAN": -0.12, "PBEsol": -0.11, "RPBE": -0.1}}, "by_coverage": [{"guests_per_nm2": 1.33, "guests'_spacing_along_their_rows_and_between_those_A": [9.3, 8.1], "doubts": ["Some of these results are doubtful; see the notes after them."], "results": {"r²SCAN": {"specific_resistance_fOhm_m2": 0.155, "conductance_per_fOhm_m2": 1.646, "perfect_crystal's_ballistic_conductance_per_fOhm_m2": 2.21, "percent_of_channels_reflected": 25.6, "program's_estimate_of_the_k_sum's_error_in_the_conductance_percent": 0.6}, "PBEsol": {"specific_resistance_fOhm_m2": 0.158, "conductance_per_fOhm_m2": 1.632, "perfect_crystal's_ballistic_conductance_per_fOhm_m2": 2.2, "percent_of_channels_reflected": 25.8, "program's_estimate_of_the_k_sum's_error_in_the_conductance_percent": 0.7}, "LAK": {"specific_resistance_fOhm_m2": 0.152, "conductance_per_fOhm_m2": 1.67, "perfect_crystal's_ballistic_conductance_per_fOhm_m2": 2.24, "percent_of_channels_reflected": 25.3, "program's_estimate_of_the_k_sum's_error_in_the_conductance_percent": 0.9}}, "clean_boundary's_specific_resistance_fOhm_m2": {"r²SCAN": 0.0737, "PBEsol": 0.078, "LAK": 0.0672}, "added_resistance_fOhm_m2": {"r²SCAN": 0.0818, "PBEsol": 0.0801, "LAK": 0.0844}, "added_as_percent_of_the_clean": {"r²SCAN": 111, "PBEsol": 103, "LAK": 125}, "agreement": "All 3 methods with a value have it raise the resistance, by 103% to 125%.", "in_r²SCAN": {"guest's_neighbours_within_1.25_times_its_shortest_bonds_A": {"Rh": [2.35, 2.35, 2.49, 2.5, 2.77, 2.77, 2.91, 2.91, 2.92, 2.92]}, "widening_over_the_clean_boundary_A": 0.03, "grains'_slide_from_the_start_A": 0.0, "largest_change_in_a_distance_under_3.5_A_from_the_start_A": 0.01, "guest's_Bader_charge_e": -0.4}, "notes_on_the_results": {"doubts": ["In r²SCAN and PBEsol and LAK this cell or the clean one lacks the second, refined self-consistent run, so their difference is less sure."]}}, {"guests_per_nm2": 3.2, "guests'_spacing_along_their_rows_and_between_those_A": [4.7, 6.7], "doubts": ["Some of these results are doubtful; see the notes after them."], "results": {"r²SCAN": {"specific_resistance_fOhm_m2": 0.267, "conductance_per_fOhm_m2": 1.39, "perfect_crystal's_ballistic_conductance_per_fOhm_m2": 2.21, "percent_of_channels_reflected": 37.2, "program's_estimate_of_the_k_sum's_error_in_the_conductance_percent": 0.7}, "PBEsol": {"specific_resistance_fOhm_m2": 0.271, "conductance_per_fOhm_m2": 1.377, "perfect_crystal's_ballistic_conductance_per_fOhm_m2": 2.2, "percent_of_channels_reflected": 37.3, "program's_estimate_of_the_k_sum's_error_in_the_conductance_percent": 0.7}, "LAK": {"specific_resistance_fOhm_m2": 0.262, "conductance_per_fOhm_m2": 1.409, "perfect_crystal's_ballistic_conductance_per_fOhm_m2": 2.23, "percent_of_channels_reflected": 36.9, "program's_estimate_of_the_k_sum's_error_in_the_conductance_percent": 0.7}}, "clean_boundary's_specific_resistance_fOhm_m2": {"r²SCAN": 0.0737, "PBEsol": 0.078, "LAK": 0.0672}, "added_resistance_fOhm_m2": {"r²SCAN": 0.194, "PBEsol": 0.193, "LAK": 0.195}, "added_as_percent_of_the_clean": {"r²SCAN": 263, "PBEsol": 248, "LAK": 290}, "agreement": "All 3 methods with a value have it raise the resistance, by 248% to 290%.", "in_r²SCAN": {"guest's_neighbours_within_1.25_times_its_shortest_bonds_A": {"Rh": [2.34, 2.34, 2.49, 2.51, 2.75, 2.75]}, "widening_over_the_clean_boundary_A": 0.08, "grains'_slide_from_the_start_A": 0.0, "largest_change_in_a_distance_under_3.5_A_from_the_start_A": 0.08, "guest's_Bader_charge_e": -0.41}, "notes_on_the_results": {"doubts": ["In r²SCAN and PBEsol and LAK this cell or the clean one lacks the second, refined self-consistent run, so their difference is less sure."]}}, {"guests_per_nm2": 5.33, "guests'_spacing_along_their_rows_and_between_those_A": [4.7, 4.0], "doubts": ["Some of these results are doubtful; see the notes after them."], "results": {"r²SCAN": {"specific_resistance_fOhm_m2": 0.366, "conductance_per_fOhm_m2": 1.225, "perfect_crystal's_ballistic_conductance_per_fOhm_m2": 2.22, "percent_of_channels_reflected": 44.8, "program's_estimate_of_the_k_sum's_error_in_the_conductance_percent": 0.8}, "PBEsol": {"specific_resistance_fOhm_m2": 0.368, "conductance_per_fOhm_m2": 1.216, "perfect_crystal's_ballistic_conductance_per_fOhm_m2": 2.2, "percent_of_channels_reflected": 44.8, "program's_estimate_of_the_k_sum's_error_in_the_conductance_percent": 0.8}, "LAK": {"specific_resistance_fOhm_m2": 0.367, "conductance_per_fOhm_m2": 1.227, "perfect_crystal's_ballistic_conductance_per_fOhm_m2": 2.23, "percent_of_channels_reflected": 45.0, "program's_estimate_of_the_k_sum's_error_in_the_conductance_percent": 0.9}}, "clean_boundary's_specific_resistance_fOhm_m2": {"r²SCAN": 0.0737, "PBEsol": 0.078, "LAK": 0.0672}, "added_resistance_fOhm_m2": {"r²SCAN": 0.292, "PBEsol": 0.29, "LAK": 0.3}, "added_as_percent_of_the_clean": {"r²SCAN": 396, "PBEsol": 373, "LAK": 446}, "agreement": "All 3 methods with a value have it raise the resistance, by 373% to 446%.", "in_r²SCAN": {"guest's_neighbours_within_1.25_times_its_shortest_bonds_A": {"Rh": [2.27, 2.27, 2.46, 2.46, 2.68, 2.68]}, "widening_over_the_clean_boundary_A": 0.16, "grains'_slide_from_the_start_A": 0.0, "largest_change_in_a_distance_under_3.5_A_from_the_start_A": 0.14, "guest's_Bader_charge_e": -0.38}, "notes_on_the_results": {"doubts": ["In r²SCAN and PBEsol and LAK this cell or the clean one lacks the second, refined self-consistent run, so their difference is less sure."]}}], "the_boundary": {"about": "In r²SCAN, for the clean boundary in the periodic bicrystal. A bond joins atoms within 3.24 Å. An atom is disturbed if its neighbours lie, as a root mean square, over a tenth of the shortest bond from their places in either grain. So small an energy is sensitive to the k-points. ", "lattice_constants_A": [3.801, 3.801, 3.801], "energy_J_m2": 0.133, "excess_volume_A3_per_A2": 0.0, "repeat's_area_A2": 6.3, "the_boundary's_plane_is": "a mirror", "disturbed_atoms_per_nm2": 16.0, "net_bonds_missing_per_nm2": 0.0, "shortest_distances_A": {"bicrystal": {"Rh–Rh": 2.68}, "bulk": {"Rh–Rh": 2.69}}}, "structure_at_5.33_guests_per_nm2": {"guest's_place_among_the_atoms_between_counted_from_0": 12, "repeat_in_the_plane_A": [[4.0312, 2.3274, 0.0], [-4.0312, 2.3274, 0.0]], "lower_crystal": {"fills_the_heights_below_A": 3.292, "vectors_A": [[1.3437, -2.3274, 0.0], [2.6874, 0.0, 0.0], [1.3437, -0.7758, 2.1943]], "atoms_A": [["Rh", 2.009, 1.163, 6.584]]}, "atoms_between_A": [["Rh", 0.67, 1.942, 4.395], ["Rh", 3.358, 1.941, 4.395], ["Rh", -2.018, 1.94, 4.394], ["Rh", 2.013, 1.168, 6.585], ["Rh", -0.672, 1.164, 6.585], ["Rh", 0.671, 3.493, 6.603], ["Rh", 0.656, 0.376, 8.774], ["Rh", 1.996, 2.712, 8.775], ["Rh", -0.686, 2.71, 8.789], ["Rh", -2.024, 1.937, 10.948], ["Rh", 3.327, 1.953, 10.96], ["Rh", 0.665, 1.909, 10.959], ["Cl", 1.238, 3.821, 13.245], ["Rh", 2.077, 1.279, 13.244], ["Rh", -0.544, 1.163, 13.244], ["Rh", 3.328, 1.953, 15.528], ["Rh", 0.666, 1.909, 15.529], ["Rh", -2.024, 1.937, 15.54], ["Rh", -0.685, 2.71, 17.699], ["Rh", 0.657, 0.377, 17.714], ["Rh", 1.997, 2.712, 17.714], ["Rh", 0.673, 3.494, 19.885], ["Rh", 2.014, 1.168, 19.903], ["Rh", -0.671, 1.164, 19.903], ["Rh", 3.36, 1.942, 22.093], ["Rh", 0.672, 1.943, 22.093], ["Rh", -2.017, 1.941, 22.094]], "upper_crystal": {"fills_the_heights_above_A": 23.196, "vectors_A": [[-1.3437, 2.3274, 0.0], [-2.6874, 0.0, 0.0], [-1.3437, 0.7758, 2.1943]], "atoms_A": [["Rh", 0.668, 3.491, 19.905]]}}, "run_times": ["r²SCAN relaxation between two leads, in our DFT code, 2 runs (15 to 45 atoms): 10 to 163 s each on 16 vCPUs (AMD EPYC, Intel Xeon 6975P-C).", "r²SCAN relaxation of a bicrystal and its third vector, in our DFT code, 2 runs (144 atoms): 47 to 319 s each on 32 vCPUs (AMD EPYC 9755).", "r²SCAN relaxation between two leads, in our DFT code, 2 runs (75 to 180 atoms): 62 to 422 s each on 32 vCPUs (AMD EPYC).", "r²SCAN transmission in our DFT code, 2 runs (115 to 276 atoms): 2,246 to 6,501 s each on 32 vCPUs (AMD EPYC 9755).", "PBEsol transmission in our DFT code, 2 runs (115 to 276 atoms): 1,872 to 6,436 s each on 32 vCPUs (AMD EPYC 9755, Intel Xeon).", "LAK transmission in our DFT code, in which at least one calculation stopped for want of memory (276 atoms): 530 s on 32 vCPUs (AMD EPYC).", "LAK transmission in our DFT code, 2 runs (115 to 276 atoms): 1,388 to 2,669 s each on 32 vCPUs (AMD EPYC, Intel Xeon).", "r²SCAN transmission in our DFT code, 2 runs (23 to 69 atoms): 173 to 1,670 s each on 16 vCPUs (AMD EPYC 9755).", "PBEsol transmission in our DFT code, 2 runs (23 to 69 atoms): 96 to 1,447 s each on 16 vCPUs (Intel Xeon 6975P-C).", "LAK transmission in our DFT code, 2 runs (23 to 69 atoms): 253 to 1,373 s each on 16 vCPUs (Intel Xeon 6975P-C).", "r²SCAN relaxation of a bicrystal and its third vector, in our DFT code, 4 runs (36 to 60 atoms): 12 to 146 s each on 16 vCPUs (AMD EPYC 9755, Intel Xeon 6975P-C)."]}